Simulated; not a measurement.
{"fragment": "AlH", "formula": "AlH", "face": "Al₃Ta(110)", "about": "Part of a network of reactions for the thermal atomic layer deposition of Al3Ta on itself. The slab was cut from the crystal at rev-vdW-DF2's lattice (a = 3.846, c = 8.550 Å), and is 8.1 Å thick, with its lowest 57% of atoms held and Al outermost. In rev-vdW-DF2 it had the lowest surface energy of 23 endings of 9 low-index faces that aren't polar, each in its smallest cell, at chemical potentials midway between those of the film's equilibria with its two neighbouring solids. In rev-vdW-DF2's tests of this slab with Cl, CO and an adatom, a finer k-mesh than the energies' moved an energy of adsorption by up to 0.01 eV (0.7%), a wider cell (where the site was the same) by 0.01 eV (0.6%), and more held layers by 0.04 eV (2.3%), where the percentages are of those energies' mean size.", "method": "Plane-wave PAW DFT. rev-vdW-DF2 made the structures and vibrations, from starts that learned potentials proposed, and r²SCAN+rVV10, optB88-vdW and RPBE are single points on those structures. optB88-vdW is close kin to rev-vdW-DF2, so their agreement shows little, and RPBE has no dispersion, so it binds large fragments too weakly. A star marks what is adsorbed. Each fragment is alone in its cell on a clean face, where a film that grows is crowded and rough. Energies are electronic, with no zero-point energy unless they say so. The slab is Al66Ta18, with its lowest 48 atoms held, in a cell of 1.40 nm² by 25 Å, with a dipole correction. Its k-mesh is 2×2 shifted for structures and 3×3 for energies, which are extrapolated from a Gaussian smearing of 0.2 eV. Each energy had a search for lower electronic states. rev-vdW-DF2's also tested for a magnet, and the other methods have spin only where it found one. Free molecules and solids were relaxed in rev-vdW-DF2 too, in cells and meshes of their own, and each method has one cutoff for them and the slab. Atoms count as bonded within 1.22 times the sum of their covalent radii plus 0.1 Å, and hollows of different stacking aren't told apart. Wavenumbers are with the slab held still, so by the reduced mass the stretch of a bond to one of its atoms is too low, by up to about half where that atom is much the lighter.", "search": "The learned potential PET-MAD relaxed 32 starts, which were made by docking it at random sites. It then tried 16 changes to the lowest. Another learned potential relaxed 48 more starts. DFT relaxed 5 of the proposed structures.", "known_errors": ["Against 9 binding energies of H, O and small molecules on Ru, Rh and Ir, derived from measurements, the mean absolute error was 0.33 eV (29% of the mean size) in rev-vdW-DF2, 0.49 (43%) in r²SCAN+rVV10, 0.33 (29%) in optB88-vdW and 0.29 (25%) in RPBE. In rev-vdW-DF2, all of them were too strong. RPBE's error is mostly that of NH₃ and two alkanes, which it binds too weakly or not at all. In rev-vdW-DF2, 7 differences between them of over 0.2 eV (0.61 on average) were 25% off, and 100% had the right sign. So rev-vdW-DF2 missed our pass mark (0.2 eV and 25%, with differences under 50% off and 85% right in sign). Trends between faces are barely tested. No measured case had a halogen, a precursor or a large ligand, or was on Mo or a compound.", "In all 26 whole reactions that were checked against tabulated enthalpies (of metal halides, carbonyls and RuO₄), all four methods put the way from the gaseous precursor to the film too far uphill, by a mean 1.6 to 1.9 eV a molecule (47% to 57% of the mean size). Their spread doesn't show this error, and how it's shared among the steps is unknown.", "A random 75 early fragments were searched again, about three times as hard and from another seed. In rev-vdW-DF2 that found a state over 0.1 eV lower (3% of a mean formation energy) in 6 of them, by at most 0.8 eV. The larger ones among them had had about 50 to 65 starts on PET-MAD, where later ones have 112."], "first_starts_that_became_something_else_on_PET-MAD": {"Al* + H*": 4}, "formation_energy_eV": {"reaction": "Al(solid) + 0.5 H2(g) → AlH*", "rev-vdW-DF2": 0.42, "r²SCAN+rVV10": 0.55, "optB88-vdW": 0.37, "RPBE": 0.53, "range": "0.18 eV, 39% of their mean size (0.18 eV without RPBE)", "signs": "agree"}, "in_rev-vdW-DF2": {"bonded": "Al to 5 Al; H to 1 Al", "bonds_to_the_slab_Å": {"Al1–Al(s)": [2.69, 2.72, 2.85, 2.92, 3.17], "H2–Al(s)": [1.73]}, "own_bonds_Å": {"Al1–H2": 1.89}, "bader_charge_e": -0.43, "bader_charges_e": {"Al1": 0.41, "H2": -0.84}, "work_function_eV": {"clean": 4.01, "with_it": 4.15}, "largest_move_of_a_slab_atom_Å": 0.16, "wavenumbers_cm-1": "101 163 211 548 738 1255", "poses_and_their_eV_above_it_on_the_structures_mesh": [["Al to 4 Al and 1 Ta", -0.02], ["Al to 5 Al; H to 1 Al", 0.0], ["Al to 5 Al", 0.02]], "structure_Å": "Al1 0.00 0.00 1.50; H2 -1.11 -1.50 1.79; Al(s) 0.30 0.12 -1.21; Al(s) -1.10 -2.05 0.15; Al(s) 1.65 2.27 0.01; Al(s) 1.64 -1.95 0.06; Al(s) -1.05 2.24 0.09"}, "run_times": ["a search for a fragment's poses with the learned potential PET-MAD (86 atoms): 217 s on 16 vCPUs (Intel Xeon).", "relaxations with a learned potential, and not DFT (86 atoms): 8 s on one shared H100.", "rev-vdW-DF2 relaxation of a slab, 6 runs (84 to 86 atoms): 35 to 434 s each on 16 vCPUs (AMD EPYC, Intel Xeon).", "rev-vdW-DF2 single point on a slab, with a search for lower electronic states, 4 runs (84 to 86 atoms): 18 to 273 s each on 16 vCPUs (AMD EPYC, Intel Xeon).", "r²SCAN+rVV10 single point on a slab, with a search for lower electronic states, 2 runs (84 to 86 atoms): 126 to 138 s each on 16 vCPUs (AMD EPYC).", "optB88-vdW single point on a slab, with a search for lower electronic states, 2 runs (84 to 86 atoms): 29 to 36 s each on 16 vCPUs (AMD EPYC).", "RPBE single point on a slab, with a search for lower electronic states, 2 runs (84 to 86 atoms): 28 to 32 s each on 16 vCPUs (AMD EPYC).", "rev-vdW-DF2 force constants of an adsorbate by finite differences in the DFT code (86 atoms): 456 s on 16 vCPUs (Intel Xeon)."]}